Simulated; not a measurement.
{"formula": "Sr4Ta2O9", "space_group": "P2_1/c", "property": "electric field gradients and quadrupole couplings", "method": {"name": "r²SCAN", "program": "dft", "known_error": "In our tests on 74 crystals, 83 quadrupole couplings of various elements lay typically 10% from the measured ones, and within 25% four times in five, though small ones can be far off."}, "notes": ["The gradients are for atoms at rest. Vzz is the tensor's principal value of largest size. A coupling is the size of eQVzz/h, for the isotope's tabulated quadrupole moment Q (Stone, IAEA, INDC(NDS)-0833, 2021). A site's number counts its element's sites in the structure's order.", "Spin–orbit coupling is left out, which can move the gradients at and beside Ta. In our tests it moved some heavy elements' by next to nothing, and Bi's in Bi₂Se₃ by over half.", "The remaining notes are on the crystal's structure and ground state.", "In a wide-gap oxide of Ti, V, Nb, Ta, Mo or W, the gap in r²SCAN is typically 0 to 15% below the measured edge of absorption, by our tests."], "caution": "Some of these results are doubtful; see the notes after them.", "structure": {"cell": {"a": 10.125, "b": 5.775, "c": 17.774, "beta": 124.05}, "sites": [["Sr", "2a", 0, 0, 0], ["Sr", "2d", 0.5, 0, 0.5], ["Sr", "4e", 0.0483, 0.0167, 0.3962], ["Sr", "4e", 0.2746, 0.0016, 0.2657], ["Sr", "4e", 0.3896, 0.0132, 0.0789], ["Ta", "4e", 0.1711, 0.5072, 0.3337], ["Ta", "4e", 0.3352, 0.5102, 0.1671], ["O", "4e", 0.0349, 0.7127, 0.7512], ["O", "4e", 0.1132, 0.5963, 0.4155], ["O", "4e", 0.1781, 0.1693, 0.5642], ["O", "4e", 0.2034, 0.7167, 0.6276], ["O", "4e", 0.2342, 0.0666, 0.7402], ["O", "4e", 0.2653, 0.2257, 0.3993], ["O", "4e", 0.3634, 0.6817, 0.3962], ["O", "4e", 0.4382, 0.5988, 0.1082], ["O", "4e", 0.4818, 0.2253, 0.2241]], "relaxed_in": "r²SCAN", "starting_structure": "a calculated one from the Alexandria database"}, "values": {"sites": {"Sr1": {"Vzz_1e21_V_per_m2": -3.34, "asymmetry": 0.66, "isotope": "87Sr", "quadrupole_coupling_size_MHz": 24.6, "highest_NQR_line_MHz": 3.96}, "Sr2": {"Vzz_1e21_V_per_m2": -6.39, "asymmetry": 0.25, "isotope": "87Sr", "quadrupole_coupling_size_MHz": 47.1, "highest_NQR_line_MHz": 7.82}, "Sr3": {"Vzz_1e21_V_per_m2": -3.97, "asymmetry": 0.32, "isotope": "87Sr", "quadrupole_coupling_size_MHz": 29.3, "highest_NQR_line_MHz": 4.84}, "Sr4": {"Vzz_1e21_V_per_m2": -5.39, "asymmetry": 0.53, "isotope": "87Sr", "quadrupole_coupling_size_MHz": 39.8, "highest_NQR_line_MHz": 6.47}, "Sr5": {"Vzz_1e21_V_per_m2": -4.77, "asymmetry": 0.66, "isotope": "87Sr", "quadrupole_coupling_size_MHz": 35.2, "highest_NQR_line_MHz": 5.65}, "Ta1": {"Vzz_1e21_V_per_m2": -7.7, "asymmetry": 0.93, "isotope": "181Ta", "quadrupole_coupling_size_MHz": 590, "highest_NQR_line_MHz": 115}, "Ta2": {"Vzz_1e21_V_per_m2": 13.8, "asymmetry": 0.64, "isotope": "181Ta", "quadrupole_coupling_size_MHz": 1059, "highest_NQR_line_MHz": 217}, "O1": {"Vzz_1e21_V_per_m2": 2.58, "asymmetry": 0.34, "Vzz_axis": "at 21° to its shortest bond (to Ta)", "isotope": "17O", "quadrupole_coupling_size_MHz": 1.6, "highest_NQR_line_MHz": 0.469}, "O2": {"Vzz_1e21_V_per_m2": 1.56, "asymmetry": 0.25, "Vzz_axis": "at 76° to its shortest bond (to Ta)", "isotope": "17O", "quadrupole_coupling_size_MHz": 0.969, "highest_NQR_line_MHz": 0.287}, "O3": {"Vzz_1e21_V_per_m2": -1.17, "asymmetry": 0.71, "Vzz_axis": "at 48° to its shortest bond (to Ta)", "isotope": "17O", "quadrupole_coupling_size_MHz": 0.727, "highest_NQR_line_MHz": 0.202}, "O4": {"Vzz_1e21_V_per_m2": 1.43, "asymmetry": 0.07, "Vzz_axis": "at 86° to its shortest bond (to Ta)", "isotope": "17O", "quadrupole_coupling_size_MHz": 0.884, "highest_NQR_line_MHz": 0.265}, "O5": {"Vzz_1e21_V_per_m2": 2.56, "asymmetry": 0.29, "Vzz_axis": "at 18° to its shortest bond (to Ta)", "isotope": "17O", "quadrupole_coupling_size_MHz": 1.58, "highest_NQR_line_MHz": 0.467}, "O6": {"Vzz_1e21_V_per_m2": 1.49, "asymmetry": 0.32, "Vzz_axis": "at 85° to its shortest bond (to Ta)", "isotope": "17O", "quadrupole_coupling_size_MHz": 0.92, "highest_NQR_line_MHz": 0.271}, "O7": {"Vzz_1e21_V_per_m2": 1.62, "asymmetry": 0.75, "Vzz_axis": "at 83° to its shortest bond (to Ta)", "isotope": "17O", "quadrupole_coupling_size_MHz": 1.0, "highest_NQR_line_MHz": 0.277}, "O8": {"Vzz_1e21_V_per_m2": 1.09, "asymmetry": 0.39, "Vzz_axis": "at 74° to its shortest bond (to Ta)", "isotope": "17O", "quadrupole_coupling_size_MHz": 0.675, "highest_NQR_line_MHz": 0.197}, "O9": {"Vzz_1e21_V_per_m2": 2.23, "asymmetry": 0.53, "Vzz_axis": "towards a neighbouring Ta", "isotope": "17O", "quadrupole_coupling_size_MHz": 1.38, "highest_NQR_line_MHz": 0.394}}}, "ground_state": {"method": "r²SCAN", "program": "dft", "energy_above_hull_meV_per_atom": 0, "magnetic_order": "none"}, "notes_on_the_results": {"notes": ["By Löwdin's projections, O1's p orbital along the axis of Vzz holds 1.64 electrons, and the two across it 1.69 each on average; O5's p orbital along the axis of Vzz holds 1.64 electrons, and the two across it 1.69 each on average; O9's p orbital along the axis of Vzz holds 1.64 electrons, and the two across it 1.69 each on average. These counts move charge from anions to cations, so they compare only between sites with like neighbours, and to about 0.03 electron. In our tests an imbalance of under 0.2 electron followed the gradient poorly.", "Where the asymmetry is near 1, Vzz's sign and axis say little."]}, "run_times": {"this_property": ["r²SCAN single point with electric field gradients (60 atoms, 48 k-points): 35 s on 16 vCPUs (AMD EPYC).", "r²SCAN single point (60 atoms, 48 k-points): 57 s on 16 vCPUs (AMD EPYC).", "Together these used 25 vCPU-minutes."]}}